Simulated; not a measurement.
{"series": "Sb through openings in monolayer 1H-MoTe₂", "what_changes": "the opening", "about": "These values are gathered from the members' own records, and the series may have further members that aren't given here. A pair of members is compared in the methods that have both. The methods disagree on it if two put it in opposite orders, each by more than any stated margin, and it's otherwise too close to tell if one is within that margin. Signs are counted likewise. A percentage is null where the mean size is within the margin. Agreement between methods doesn't show that they're right.", "quantities": [{"quantity": "the barrier for one neutral atom to pass through, from where it lands on the upper face (0 where it falls into the opening; a low one can hide a deep trap, as it leaves out the energy to get away), in eV", "methods_and_checks": ["Plane-wave PAW DFT in our DFT code, on a neutral, free-standing sheet. r²SCAN+rVV10 (in TaS₂ and NbS₂, rev-vdW-DF2) relaxed the minima and paths, which the learned potential PET-MAD-S 1.6 proposed, and the other functionals are single points at its structures. The barriers are unchecked, as we found no measured one for a metal's passage through a known opening. Against related measurements, mostly on supported sheets or bulk crystals, r²SCAN+rVV10 missed two of our marks. Taking a top under the free atom's energy plus 0.3 eV as passable, it gave 4 of 5 reported outcomes (3 of them inferred with DFT's help), but not the only one that was blocked, Au at bilayer silica. For K on graphene it gave a binding 46% (0.46 eV) stronger, and a height just over 7% lower, than those on graphite, against marks of 25% and 7%. It met our marks on 6 bond lengths in graphene's holes (1.2% off on average; 4 are EXAFS fits of N-doped carbon powders) and on adatoms' sites and magnetism (5 of 6 right, but not Co's site). The search can miss a lower path or minimum. A second one, with other random starts and twice the effort, moved 5 of 58 random cases' barriers by over 0.1 eV: one down by 0.4 eV (53%), and four up by 8 to 14%. Another learned potential led DFT to a barrier over 0.1 eV lower in 2 of 27 (by 4 to 5%), and to such a deeper minimum in 1 of 28 (by 7% of its binding). Cells about twice as large moved 10 barriers by 0.05 eV on average (1.5% of their mean, but 45% of the smallest), and their binding energies by up to 7%, though the cases that depend most on the k-mesh weren't among them. In 4 cases VASP, on the same structures, differed by up to 0.02 eV in the barrier (at most 8%) and up to 0.13 eV in the binding energy (29% of that one)."], "members": [{"member": "O in place of one Te of the upper face", "note": "In r²SCAN+rVV10 the cell's moment is 3 μB at the upper landing and 1 at the top, so the barrier assumes that the spin changes freely on the way.", "r²SCAN+rVV10": 2.41, "HSE06+rVV10": 1.8, "rev-vdW-DF2": 2.32, "RPBE": 2.55}, {"member": "no defect", "r²SCAN+rVV10": 2.88, "HSE06+rVV10": 2.4, "rev-vdW-DF2": 2.8, "RPBE": 3.05}, {"member": "one Mo vacancy", "note": "A trap lies on the path, out of which the atom has to climb about 2.1 eV in r²SCAN+rVV10, more than the barrier from above. In r²SCAN+rVV10 the opening holds the atom 2.8 eV more tightly than the perfect sheet does, so getting away costs more than passing.", "r²SCAN+rVV10": 0.97, "HSE06+rVV10": 0.85, "rev-vdW-DF2": 0.95, "RPBE": 1.08}, {"member": "one Te vacancy in the upper face", "r²SCAN+rVV10": 5.56, "HSE06+rVV10": 5.56, "rev-vdW-DF2": 5.36, "RPBE": 5.21}, {"member": "two Te vacancies, one in each face and as close as they can be", "note": "A negative barrier means that those single points put the top's structure under the landing's, so that they show no barrier at that structure. In r²SCAN+rVV10 the opening holds the atom 2.8 eV more tightly than the perfect sheet does, so getting away costs more than passing.", "r²SCAN+rVV10": 0.24, "HSE06+rVV10": -0.03, "rev-vdW-DF2": 0.41, "RPBE": 0.43}], "agreement": {"margin": 0.1, "all methods": {"on_each_member's_sign": {"agree": 4, "disagree": 0, "too_close_to_tell": 1}, "on_each_pair's_order": {"agree": 10, "disagree": 0}}, "HSE06+rVV10 against r²SCAN+rVV10": {"on_each_member's_sign": {"agree": 4, "disagree": 0, "too_close_to_tell": 1}, "on_each_pair's_order": {"agree": 10, "disagree": 0}, "mean_difference": -0.296, "mean_absolute_difference_as_percent_of_the_mean_size": 12.3, "mean_absolute_difference_in_changes_between_members_as_percent_of_their_mean_size": 12.6}, "rev-vdW-DF2 against r²SCAN+rVV10": {"on_each_member's_sign": {"agree": 5, "disagree": 0}, "on_each_pair's_order": {"agree": 10, "disagree": 0}, "mean_difference": -0.044, "mean_absolute_difference_as_percent_of_the_mean_size": 4.6, "mean_absolute_difference_in_changes_between_members_as_percent_of_their_mean_size": 6.5}, "RPBE against r²SCAN+rVV10": {"on_each_member's_sign": {"agree": 5, "disagree": 0}, "on_each_pair's_order": {"agree": 10, "disagree": 0}, "mean_difference": 0.052, "mean_absolute_difference_as_percent_of_the_mean_size": 8.0, "mean_absolute_difference_in_changes_between_members_as_percent_of_their_mean_size": 9.1}}}, {"quantity": "the atom's binding energy in the deepest minimum that was found at the opening with the sheet's atoms in their places, from the free atom (positive where it binds), in eV", "methods_and_checks": ["Plane-wave PAW DFT in our DFT code, on a neutral, free-standing sheet. r²SCAN+rVV10 (in TaS₂ and NbS₂, rev-vdW-DF2) relaxed the minima and paths, which the learned potential PET-MAD-S 1.6 proposed, and the other functionals are single points at its structures. The barriers are unchecked, as we found no measured one for a metal's passage through a known opening. Against related measurements, mostly on supported sheets or bulk crystals, r²SCAN+rVV10 missed two of our marks. Taking a top under the free atom's energy plus 0.3 eV as passable, it gave 4 of 5 reported outcomes (3 of them inferred with DFT's help), but not the only one that was blocked, Au at bilayer silica. For K on graphene it gave a binding 46% (0.46 eV) stronger, and a height just over 7% lower, than those on graphite, against marks of 25% and 7%. It met our marks on 6 bond lengths in graphene's holes (1.2% off on average; 4 are EXAFS fits of N-doped carbon powders) and on adatoms' sites and magnetism (5 of 6 right, but not Co's site). The search can miss a lower path or minimum. A second one, with other random starts and twice the effort, moved 5 of 58 random cases' barriers by over 0.1 eV: one down by 0.4 eV (53%), and four up by 8 to 14%. Another learned potential led DFT to a barrier over 0.1 eV lower in 2 of 27 (by 4 to 5%), and to such a deeper minimum in 1 of 28 (by 7% of its binding). Cells about twice as large moved 10 barriers by 0.05 eV on average (1.5% of their mean, but 45% of the smallest), and their binding energies by up to 7%, though the cases that depend most on the k-mesh weren't among them. In 4 cases VASP, on the same structures, differed by up to 0.02 eV in the barrier (at most 8%) and up to 0.13 eV in the binding energy (29% of that one)."], "members": [{"member": "O in place of one Te of the upper face", "r²SCAN+rVV10": 0.53, "HSE06+rVV10": 0.61, "rev-vdW-DF2": 0.57, "RPBE": -0.06}, {"member": "no defect", "r²SCAN+rVV10": 0.41, "HSE06+rVV10": 0.49, "rev-vdW-DF2": 0.58, "RPBE": -0.02}, {"member": "one Mo vacancy", "r²SCAN+rVV10": 3.16, "HSE06+rVV10": 3.86, "rev-vdW-DF2": 3.3, "RPBE": 2.37}, {"member": "one Te vacancy in the upper face", "r²SCAN+rVV10": 4.06, "HSE06+rVV10": 4.58, "rev-vdW-DF2": 4.1, "RPBE": 3.12}, {"member": "two Te vacancies, one in each face and as close as they can be", "r²SCAN+rVV10": 3.18, "HSE06+rVV10": 3.65, "rev-vdW-DF2": 3.26, "RPBE": 2.35}], "agreement": {"margin": 0.1, "all methods": {"on_each_member's_sign": {"agree": 3, "disagree": 0, "too_close_to_tell": 2}, "on_each_pair's_order": {"agree": 8, "disagree": 0, "too_close_to_tell": 2}}, "HSE06+rVV10 against r²SCAN+rVV10": {"on_each_member's_sign": {"agree": 5, "disagree": 0}, "on_each_pair's_order": {"agree": 9, "disagree": 0, "too_close_to_tell": 1}, "mean_difference": 0.37, "mean_absolute_difference_as_percent_of_the_mean_size": 16.3, "mean_absolute_difference_in_changes_between_members_as_percent_of_their_mean_size": 16.9}, "rev-vdW-DF2 against r²SCAN+rVV10": {"on_each_member's_sign": {"agree": 5, "disagree": 0}, "on_each_pair's_order": {"agree": 8, "disagree": 0, "too_close_to_tell": 2}, "mean_difference": 0.094, "mean_absolute_difference_as_percent_of_the_mean_size": 4.1, "mean_absolute_difference_in_changes_between_members_as_percent_of_their_mean_size": 3.6}, "RPBE against r²SCAN+rVV10": {"on_each_member's_sign": {"agree": 3, "disagree": 0, "too_close_to_tell": 2}, "on_each_pair's_order": {"agree": 8, "disagree": 0, "too_close_to_tell": 2}, "mean_difference": -0.716, "mean_absolute_difference_as_percent_of_the_mean_size": 31.6, "mean_absolute_difference_in_changes_between_members_as_percent_of_their_mean_size": 12.7}}}]}